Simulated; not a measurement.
{"formula": "NaAg2InF8", "space_group": "I422", "property": "orbital make-up of the electronic states", "method": {"name": "r²SCAN, with Löwdin's projections of the states", "program": "our DFT code", "known_error": "In our tests on 61 crystals, our DFT code and VASP agreed within 0.05 eV on a centre and 1 point on a share nine times in ten, but another choice of orbitals often changes a share by 10 to 60% of itself, and typically moves a centre by 0.1 eV, or by 0.3 for an early metal's d and 0.7 for a metal's p."}, "notes": ["Our DFT code projects the states on free atoms' orbitals, made orthogonal by Löwdin's method, and our own script averages over energy, so counts and shares are approximate.", "A shell's centre is the mean energy of the middle 80% of its filled states, over all its element's atoms, and its marks are the means around their 10% and 90% points. Its count includes its share of the bonds, so a formally empty shell has one too.", "What a shell has below the lowest energy that is counted, as in the 2s bands of N, O and F, is left out, so its count can be short.", "Energies are from the valence-band top, and states are counted down to −12 eV, or −17 for In 5s. A shell may have gaps between its marks, so its centre is a mean and needn't be a level. Weight in a distant band can pull a mark far out, and the centre too.", "The shares of the highest filled and the lowest empty state are means over any states that are degenerate with them. Those within 0.3 eV can differ, since a flatter band nearby can outweigh that state.", "The rest of the states lies in shells that aren't named, such as most elements' outer s, or in no orbital, as between the atoms. Most metals' empty p shells aren't projected on, so their neighbours' counts and shares take in part of that weight.", "These states are calculated without spin–orbit coupling, which would split In 5p.", "The remaining notes are on the crystal's structure and ground state.", "r²SCAN can choose the wrong magnetic order, or give one to a crystal that really has none."], "caution": "The crystal's structure or ground state is in some doubt; see the notes after the results.", "structure": {"cell": {"a": 5.394, "c": 10.651}, "sites": [["Na", "2a", 0, 0, 0], ["Ag", "4d", 0, 0.5, 0.25], ["In", "2b", 0, 0, 0.5], ["F", "16k", 0.1841, 0.2868, 0.6139]], "relaxed_in": "r²SCAN", "starting_structure": "a calculated one, made by putting other elements into a structure from the Materials Project or the Crystallography Open Database and relaxing it with the learned potential PET-OMat"}, "values": {"filled_shells": {"Ag 4d": {"electrons_per_atom": 9.3, "centre_eV": -2.2, "lower_mark_eV": -4.6, "upper_mark_eV": -0.6}, "In 5s": {"electrons_per_atom": 0.4, "centre_eV": -5.73, "lower_mark_eV": -6.1, "upper_mark_eV": -3.6}, "In 5p": {"electrons_per_atom": 0.5, "centre_eV": -4.12, "lower_mark_eV": -5.3, "upper_mark_eV": -2.0}, "F 2p": {"electrons_per_atom": 5.6, "centre_eV": -3.01, "lower_mark_eV": -4.9, "upper_mark_eV": -1.2}}, "shares_within_0.3_eV_of_the_valence_band_top_percent": {"F 2p": 52, "Ag 4d": 45, "the rest": 2}, "shares_within_0.3_eV_of_the_conduction_band_bottom_percent": {"Ag 4d": 59, "F 2p": 38, "the rest": 2}, "shares_of_the_highest_filled_state_percent": {"F 2p": 52, "Ag 4d": 45, "the rest": 2}, "shares_of_the_lowest_empty_state_percent": {"Ag 4d": 59, "F 2p": 37, "In 5s": 1, "In 5p": 1, "the rest": 3}}, "ground_state": {"method": "r²SCAN", "program": "our DFT code", "energy_above_hull_meV_per_atom": 6, "magnetic_order": "antiferromagnetic"}, "notes_on_the_results": {"notes": ["The remaining notes are on the crystal's structure and ground state.", "Without a U, the gap in r²SCAN of a compound with moments on an open d shell can be several times too narrow."]}, "run_times": {"this_property": ["Our DFT code, r²SCAN single point with density of states (24 atoms, 75 k-points, 726-point k-mesh for the density of states, spin-polarised): 30 s on 16 vCPUs (AMD EPYC)."]}}